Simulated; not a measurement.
{"fragment": "cyclo[CCHCHCHCH]", "formula": "C5H4", "covered_by": "CO*, 4 in the cell, or 4.0 a nm²", "face": "Rh(111)", "about": "Part of a network of reactions for the thermal atomic layer deposition of Rh on itself. The slab was cut from the crystal at rev-vdW-DF2's lattice (a = 3.811 Å), and is 6.6 Å thick, with its lowest 50% of atoms held. In rev-vdW-DF2's tests of this slab with Cl, CO and an adatom, a finer k-mesh than the energies' moved an energy of adsorption by up to 0.01 eV (0.6%), a wider cell (where the site was the same) by 0.04 eV (2.1%), and more held layers by 0.06 eV (3.0%), where the percentages are of those energies' mean size. The clean slab has no moment in rev-vdW-DF2, but r²SCAN+rVV10 has a magnetic state that is 3 meV an atom lower, which isn't used.", "method": "Plane-wave PAW DFT in our DFT code. rev-vdW-DF2 made the structures and vibrations, from starts that learned potentials proposed, and r²SCAN+rVV10, optB88-vdW and RPBE are single points on those structures. optB88-vdW is close kin to rev-vdW-DF2, so their agreement shows little. RPBE has no dispersion, so it binds large fragments too weakly, to the slab and to each other. A star marks what is adsorbed. Energies are electronic, with no zero-point energy unless they say so. PET-MAD ran with D3 dispersion. The slab is Rh64, with its lowest 32 atoms held, in a cell of 1.01 nm² by 22.5 Å, with a dipole correction. Its k-mesh is 2×2 shifted for structures and 3×3 shifted for energies, which are extrapolated from a Gaussian smearing of 0.2 eV. Each energy had a search for lower electronic states. rev-vdW-DF2's also tested for a magnet, and the other methods have spin only where it found one. In a bond or a structure the slab's atoms are marked (s) and the layer's (l), and z is from the slab's highest atom under the layer alone. Atoms count as bonded within 1.22 times the sum of their covalent radii plus 0.1 Å, and hollows of different stacking aren't told apart. Wavenumbers are with the slab held still, so by the reduced mass the stretch of a bond to one of its atoms is too low, by up to about half where that atom is much the lighter. The layer is held still too, so the stretch of a heavy atom's bond to one of its light atoms can be several times too low. The layer's copies are spectators, and whatever the equation names is added to them. Every structure has that same count, which stay whole on the slab but are arranged anew, and its energy is taken against the layer alone, as its own search arranged it, which needn't be the lowest way. What is added can squeeze the spectators into the rest of a small cell, which can cost more than on a wide face at this coverage. Only a metal atom that is added, bare or in a complex, may bond to spectators, and not if one of its ligands is their like. Any other bond to one counts as another species, and so as another step. Whether such a layer would form, or last at a process's temperature, isn't tested here.", "the_layer_alone_in_rev-vdW-DF2": {"copies_by_their_bonds": {"C to 3 Rh": 4}}, "known_errors": ["Against 9 binding energies of H, O and small molecules on Ru, Rh and Ir, derived from measurements, the mean absolute error was 0.33 eV (29% of the mean size) in rev-vdW-DF2, 0.49 (43%) in r²SCAN+rVV10, 0.33 (29%) in optB88-vdW and 0.29 (25%) in RPBE. In rev-vdW-DF2, all of them were too strong. RPBE's error is mostly that of NH₃ and two alkanes, which it binds too weakly or not at all. In rev-vdW-DF2, 7 differences between them of over 0.2 eV (0.61 on average) were 25% off, and 100% had the right sign. So rev-vdW-DF2 missed our pass mark (0.2 eV and 25%, with differences under 50% off and 85% right in sign). Trends between faces are barely tested. No measured case had a halogen, a precursor or a large ligand, or was on Mo or a compound.", "That check is of clean faces. Among spectators only two values were checked, water's binding among O on Ru and CO's barrier to burning among O on Rh (with 0.44 of a layer, against the measured 0.5), and the mean absolute error was 0.18 eV (20% of the mean size) in rev-vdW-DF2, 0.33 (37%) in r²SCAN+rVV10, 0.18 (21%) in optB88-vdW and 0.27 (30%) in RPBE. These are too few for a pass.", "A lower arrangement may exist. A fragment that is no step's reactant has seldom had such a start.", "Of 161 random states and tops on covered faces, a search twice as long from another seed found one lower by over 0.1 eV for 29 (18%), by 1.12 eV at most, and only a higher one for 25. It found one for 1 of the 2 that had none.", "In 14 random cases with no spin in the narrower cells, VASP's r²SCAN+rVV10 gave the saddles' heights over their two ends within 0.008 eV of this program's on average (1.0% of their mean size), and 0.04 eV at worst."], "search": "The learned potential PET-MAD relaxed 56 starts, and then 32 changes to the lowest. Some were set aside, as it bonded to a spectator (4 starts). Another learned potential relaxed the lowest again. DFT relaxed 5 of the proposed structures.", "reaction": "5 CH4(g) → cyclo[CCHCHCHCH]* + 8 H2(g)", "its_energy_eV": {"covered": {"rev-vdW-DF2": 4.64, "r²SCAN+rVV10": 5.13, "optB88-vdW": 4.7, "RPBE": 6.67, "range": "2.03 eV, 38% of their mean size (0.49 eV without RPBE)", "signs": "agree"}, "clean": {"rev-vdW-DF2": 4.81, "r²SCAN+rVV10": 5.31, "optB88-vdW": 4.9, "RPBE": 6.66}}, "rise_from_the_clean_face_eV": {"rev-vdW-DF2": -0.16, "r²SCAN+rVV10": -0.18, "optB88-vdW": -0.19, "RPBE": 0.01, "range": "0.20 eV, 148% of their mean size (0.03 eV without RPBE)", "signs": "too near zero to tell"}, "in_rev-vdW-DF2": {"bonded": "C to 3 Rh; C to 1 Rh (×4)", "bonded_on_the_clean_face": "C to 3 Rh; C to 1 Rh (×4)", "bonds_to_the_slab_Å": {"C1–Rh(s)": [2.05, 2.33, 2.4], "C2–Rh(s)": [2.08], "C4–Rh(s)": [2.33], "C6–Rh(s)": [2.27], "C8–Rh(s)": [2.08]}, "own_bonds_Å": {"C1–C2": 1.47, "C2–H3": 1.09, "C2–C4": 1.47, "C4–H5": 1.09, "C4–C6": 1.43, "C6–H7": 1.09, "C1–C8": 1.47, "C6–C8": 1.48, "C8–H9": 1.09}, "bader_charge_e": -0.13, "bader_charges_e": {"C1": -0.18, "C2": -0.09, "H3": 0.09, "C4": -0.08, "H5": 0.09, "C6": -0.08, "H7": 0.12, "C8": -0.1, "H9": 0.09}, "work_function_eV": {"the_layer_alone": 6.57, "with_it": 5.82}, "wavenumbers_cm-1": "100 169 180 283 354 412 591 618 738 758 763 791 820 904 936 944 985 1041 1082 1210 1218 1293 1353 3061 3067 3099 3119", "to_the_nearest_spectators_Å": ["H7–O(l) 2.25", "C1–C(l) 3.14", "H3–O(l) 3.42"], "structure_Å": "C1 0.00 0.00 1.64; C2 -1.20 0.79 1.97; H3 -2.11 0.36 2.40; C4 -0.77 2.17 2.24; H5 -1.40 2.92 2.71; C6 0.66 2.21 2.24; H7 1.25 2.97 2.75; C8 1.16 0.84 1.96; H9 2.07 0.46 2.44; Rh(s) 1.46 0.80 -0.10; Rh(s) 0.06 -1.50 0.24; Rh(s) -1.33 0.79 -0.10; Rh(s) 0.03 3.04 0.22; O(l) 2.81 4.58 2.65; C(l) 0.13 -3.14 1.50; O(l) -5.33 1.54 2.53"}, "run_times": ["a search for a fragment's layers with the learned potential PET-MAD (104 atoms): 1,546 s on 16 vCPUs (AMD EPYC).", "anneals by molecular dynamics, and relaxations with a learned potential, and not DFT (72 atoms): 79 s on one shared H100.", "relaxations with a learned potential, and not DFT, 2 runs (72 to 81 atoms): 1 to 2 s each on one shared H100.", "rev-vdW-DF2 relaxation of a slab in our DFT code, 10 runs (72 to 81 atoms): 45 to 458 s each on 16 vCPUs (AMD EPYC, Intel Xeon).", "rev-vdW-DF2 single point on a slab in our DFT code, with a search for lower electronic states, 4 runs (72 to 81 atoms): 38 to 303 s each on 16 vCPUs (AMD EPYC, Intel Xeon).", "a search for a fragment's poses with the learned potential PET-MAD (73 atoms): 491 s on 16 vCPUs (AMD EPYC).", "a search for a fragment's poses among spectators with the learned potential PET-MAD (81 atoms): 226 s on 16 vCPUs (AMD EPYC).", "r²SCAN+rVV10 single point on a slab in our DFT code, with a search for lower electronic states, 2 runs (72 to 81 atoms): 355 to 573 s each on 16 vCPUs (Intel Xeon).", "optB88-vdW single point on a slab in our DFT code, with a search for lower electronic states, 2 runs (72 to 81 atoms): 69 to 73 s each on 16 vCPUs (AMD EPYC, Intel Xeon).", "RPBE single point on a slab in our DFT code, with a search for lower electronic states, 2 runs (72 to 81 atoms): 35 to 69 s each on 16 vCPUs (AMD EPYC, Intel Xeon).", "rev-vdW-DF2 force constants of an adsorbate by finite differences in our DFT code, 2 runs (81 atoms): 1,106 to 1,249 s each on 16 vCPUs (Intel Xeon)."]}